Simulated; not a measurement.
{"formula": "MgInGaTe4", "space_group": "I-4", "property": "refractive index and optical absorption", "method": {"name": "r²SCAN with spin–orbit coupling, by independent particles, with the shift that would give HSE06's gap without the coupling, and without excitons, local fields or phonons", "program": "dft", "known_error": "In our tests it missed 15 measured gaps of compounds of Tl, Pb or Bi by 0.4 eV on average, mostly too low, and eight refractive indices were 4% too high."}, "notes": ["Each transition is smeared by 0.1 eV, which limits how well an onset is placed.", "The onsets share the error of HSE06's gap. In our tests on 150 semiconductors to which it gave 1 to 4 eV, HSE06 missed the measured gap by 0.3 eV on average, and was up to about 1 eV too narrow in ionic ones.", "The remaining notes are on the crystal's structure and ground state.", "The gap in r²SCAN+rVV10 is typically 20 to 30% too narrow, by our tests.", "With spin–orbit coupling a gap in r²SCAN+rVV10 is usually too narrow, so it needn't be nearer the real one than the gap without."], "caution": "Some of these results are doubtful; see the notes after them.", "values": {"refractive_index_at_long_wavelengths": 2.81, "electronic_permittivity": 7.88, "refractive_index_at_589_nm": 3.32, "refractive_index_at_589_nm_by_polarisation": {"across c": 3.33, "along c": 3.29}, "birefringence_at_long_wavelengths": 0.021, "birefringence_at_589_nm": 0.038, "abbe_number": null, "onset_of_direct_absorption_at_1_per_μm_eV": 1.94, "onset_above_band_gap_eV": 0.06, "onset_of_direct_absorption_at_10_per_μm_eV": 2.5, "direct_absorption_at_589_nm_per_μm": 2.5, "efficiency_of_an_ideal_solar_cell_0.5_μm_thick_by_direct_absorption_percent": 23.1}, "structure": {"cell": {"a": 6.189, "c": 12.177}, "sites": [["Mg", "2a", 0, 0, 0], ["In", "2c", 0, 0.5, 0.25], ["Ga", "2b", 0, 0, 0.5], ["Te", "8g", 0.2128, 0.2621, 0.6313]], "relaxed_in": "r²SCAN+rVV10", "starting_structure": "a calculated one, made by putting other elements into a structure from the Materials Project or the Crystallography Open Database and relaxing it with the learned potential PET-OMat"}, "ground_state": {"method": "r²SCAN+rVV10", "program": "dft", "energy_above_hull_meV_per_atom": 0, "magnetic_order": "none"}, "notes_on_the_results": {"notes": ["Every transition is moved up by 0.31 eV, which without the coupling would make the least direct gap 2.16 eV, as in HSE06. The coupling narrows r²SCAN's least direct gap by 0.28 eV, to 1.57 eV, which the shift makes 1.88 eV. The band gap is taken as 1.88 eV too, since the change in r²SCAN's would leave the one in HSE06 at 1.89 eV, above that direct gap.", "The polarisations' onsets lie close together: their spread, from where one reaches 1 per μm to where all do, is 0.01 eV.", "Up to 9 eV, the mean ε₂, smoothed by 0.1 eV, has peaks of 7.9 at 2.9 eV and 12 at 5.0 eV.", "Light of 589 nm lies above the direct gap, so the index there is the real part of a complex one, which we haven't tested and which can change fast with the wavelength. The mean index rises by 0.6247 from 656 to 486 nm, for an Abbe number of 3.7, which doesn't count, since the crystal absorbs at or near those wavelengths.", "Sunlight (AM1.5G) offers 17.4 mA/cm² above the band gap of 1.88 eV, of which a film 500 nm thick on a mirror, with no reflection at its front, absorbs 15.9. With only the radiative loss of a perfect absorber with that gap, a film's efficiency would be 23.1%.", "Without the coupling, by the same functional and shift, absorption would reach 1 per μm at 2.19 eV, which is 0.05 eV above its band gap of 2.14 eV; the index at 589 nm would be 3.28; a film's efficiency would be 18.1%."]}, "run_times": {"this_property": ["r²SCAN single point, 2 runs (7 atoms): 4 s (36 k-points) and 10 s (200 k-points) on 4 vCPUs (AMD EPYC 9R45).", "r²SCAN single point with band energies, 2 runs (7 atoms, 36 k-points): 13 s (bands at 62 k-points) and 16 s (bands at 27 k-points) on 4 vCPUs (AMD EPYC).", "HSE06 single point with band energies (7 atoms, 4×4×4 k-mesh, bands at 2 k-points): 24 s on 16 vCPUs (AMD EPYC).", "r²SCAN+SOC single point with band energies (7 atoms, 36 k-points, with a search for the band edges over many further k-points): 14 s on 16 vCPUs (AMD EPYC).", "r²SCAN+SOC single point with independent-particle optics (7 atoms, 4×4×4 k-mesh, 16×16×16 k-mesh for the optics, 82 empty bands): 62 min on 16 vCPUs (AMD EPYC).", "r²SCAN single point with independent-particle optics (7 atoms, 4×4×4 k-mesh, 16×16×16 k-mesh for the optics, 41 empty bands): 4.3 min on 16 vCPUs (AMD EPYC).", "r²SCAN single point with independent-particle optics (7 atoms, 75 k-points, 41 empty bands, k·p interpolation between the k-points): 2.3 min on 4 vCPUs (AMD EPYC).", "Together these used 18 vCPU-hours."]}}